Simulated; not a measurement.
{"formula": "Cs3Hg2CdCl9", "space_group": "P-3m1", "property": "orbital make-up of the electronic states", "method": {"name": "r²SCAN+rVV10, with Löwdin's projections of the states", "program": "our DFT code", "known_error": "In our tests on 61 crystals, our DFT code and VASP agreed within 0.05 eV on a centre and 1 point on a share nine times in ten, but another choice of orbitals often changes a share by 10 to 60% of itself, and typically moves a centre by 0.1 eV, or by 0.3 for an early metal's d and 0.7 for a metal's p."}, "notes": ["Our DFT code projects the states on free atoms' orbitals, made orthogonal by Löwdin's method, and our own script averages over energy, so counts and shares are approximate.", "A shell's centre is the mean energy of the middle 80% of its filled states, over all its element's atoms, and its marks are the means around their 10% and 90% points. Its count includes its share of the bonds, so a formally empty shell has one too.", "In our tests against measurement (in arXiv:1505.05245 and arXiv:2007.11150), r²SCAN put the d states of Zn and Cd 1.6 to 3.2 eV too high.", "Energies are from the valence-band top, and states are counted down to −17 eV. A shell may have gaps between its marks, so its centre is a mean and needn't be a level. Weight in a distant band can pull a mark far out, and the centre too.", "The shares of the highest filled and the lowest empty state are means over any states that are degenerate with them. Those within 0.3 eV can differ, since a flatter band nearby can outweigh that state.", "The empty d shell of Cs isn't projected on, so the other atoms' shares take in part of that weight.", "These states are calculated without spin–orbit coupling, which would split Cs 5p and Hg 5d."], "caution": "Some of these results are doubtful; see the notes after them.", "values": {"filled_shells": {"Cs 5p": {"electrons_per_atom": 6.0, "centre_eV": -6.51, "lower_mark_eV": -6.6, "upper_mark_eV": -6.3}, "Hg 5d": {"electrons_per_atom": 10.0, "centre_eV": -5.64, "lower_mark_eV": -6.3, "upper_mark_eV": -3.8}, "Cd 4d": {"electrons_per_atom": 10.0, "centre_eV": -7.3, "lower_mark_eV": -7.5, "upper_mark_eV": -6.6}, "Cl 3p": {"electrons_per_atom": 5.7, "centre_eV": -1.77, "lower_mark_eV": -4.3, "upper_mark_eV": -0.9}}, "shares_within_0.3_eV_of_the_valence_band_top_percent": {"Cl 3p": 81, "Hg 5d": 16, "Cd 4d": 2, "the rest": 1}, "shares_within_0.3_eV_of_the_conduction_band_bottom_percent": {"Cl 3p": 9, "the rest": 91}, "shares_of_the_highest_filled_state_percent": {"Cl 3p": 81, "Hg 5d": 16, "Cd 4d": 3}, "shares_of_the_lowest_empty_state_percent": {"Cl 3p": 2, "the rest": 98}}, "structure": {"cell": {"a": 7.439, "c": 9.113}, "sites": [["Cs", "1a", 0, 0, 0], ["Cs", "2d", "1/3", "2/3", 0.3328], ["Hg", "2d", "1/3", "2/3", 0.8315], ["Cd", "1b", 0, 0, 0.5], ["Cl", "3e", 0.5, 0, 0], ["Cl", "6i", 0.1652, 0.8348, 0.6645]], "relaxed_in": "r²SCAN+rVV10", "starting_structure": "a calculated one from the Alexandria database"}, "ground_state": {"method": "r²SCAN+rVV10", "program": "our DFT code", "energy_above_hull_meV_per_atom": 7, "magnetic_order": "none"}, "notes_on_the_results": {"notes": ["The highest energy at which Cs 5p holds most of the states is −6.38 eV, with no empty range between that and the next filled states.", "The rest of the states lies in shells that aren't named, such as most elements' outer s, or in no orbital, as between the atoms. At the conduction-band bottom it is so large that the named shells are a poor description. Most metals' empty p shells aren't projected on, so their neighbours' counts and shares take in part of that weight.", "The remaining notes are on the crystal's structure and ground state.", "At its size, the gap in r²SCAN+rVV10 is typically 20 to 40% too narrow, by our tests, and can be under half the real one."]}, "run_times": {"this_property": ["Our DFT code, r²SCAN+rVV10 single point with density of states (15 atoms, 100 k-points, 486-point k-mesh for the density of states): 37 s on 16 vCPUs (Intel Xeon)."]}}